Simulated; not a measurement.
{"reaction": "[Pt(H₂O)₄]²⁺ + C₃H₃N₂⁻ ⇌ [Pt(C₃H₄N₂)(OH)(H₂O)₂]⁺ + H₂O", "what": "Binding of C₃H₃N₂⁻, to give Pt(II) with 1 × imidazole, at a net charge of +1", "ligand": {"name": "imidazole", "as_a_neutral_molecule": "C₃H₄N₂", "SMILES_without_its_movable_protons,_and_with_its_donors_numbered": "c1c[n-:1]c[n:2]1"}, "about": "An equilibrium in water at 25 °C and infinite dilution, of the sort that decides what wet etches, cleans and polishes dissolve and keep in solution. A complex here has one central atom, and is given in its lowest form found, with whatever number of bound waters that has. Ions and ligands are crossed to fill series, so many of these species would really precipitate, polymerise or react further, or form too slowly to be seen, and none of that is considered.", "series": ["Binding of C₃H₃N₂⁻, to give M(II) with 1 × imidazole, at a net charge of +1", "Binding of L, with a charge of −1, to give Pt(II) with 1 × L, at a net charge of +1", "Binding of C₃H₃N₂⁻, to give Pt(II) with n × imidazole, at a net charge of +2 − n"], "method": {"solvent": "There are two models of the water, both inside a continuum. The fuller one gives each solute 12 explicit outer waters, beyond any that are bound to its centre. The other has no outer waters. The continuum has no hydrogen bonds, and hydrates small or highly charged ions too weakly, so without outer waters a reaction that neutralises charge is often too favourable by many powers of ten.", "structures": "The learned potential OrbMol-v2, with a cheap continuum and corrections from DFT, searched the number of bound waters, the donors, the protons' places, the shape and the conformation. The lowest forms were then relaxed in B3LYP-D4 by PySCF, in C-PCM water with SMD's radii, with def2-SVP on H to F, def2-TZVP on heavier atoms (less the main groups' f functions), and diffuse functions on N, chalcogens and halogens. They were ranked by their free energy in ωB97M-V, the main method, less 8 kJ/mol for each bound water, which is our estimate of its gain from outer waters. The lowest was given outer waters, as were any close second and any likely form with one or two more bound waters, which may last only among outer ones. The lowest of those was then taken, by that method and the potential's vibrations, or by DFT's own where those were in doubt. It's used in every method. The model with no outer waters uses the form from which that cluster was begun, which needn't be its own lowest. Except under its clusters, a species is described below as it is with no outer waters.", "outer_waters": "The learned potential searched about 250 arrangements of the outer waters on that form, and B3LYP-D4 relaxed the whole of the likeliest cluster in which the solute keeps its protons and ligands. Its vibrations are from one-sided differences of DFT's forces, less the potential's estimate of their anharmonic error. A solute X has the chemical potential of X(H₂O)₁₂, less that of (H₂O)₁₂ at a twelfth of the liquid's concentration. One minimum so stands for the liquid's many arrangements. Bound waters may come off as it relaxes, which leaves more than 12 outer ones, and those further ones are subtracted at water's own chemical potential. The solute's conformation isn't searched again among the waters, so it may keep an inner hydrogen bond that they would really open. A free ligand, or an ion with only water's ligands, usually has the mean of two or three independent searches. Any CCSD(T) value with outer waters is ωB97M-V's, plus what CCSD(T) changes in the reaction without them, in which each proton is for this counted as H₃O⁺ less H₂O. There is none if a species has another form among the waters.", "free_energies": "All methods share the terms for nuclear motion: a rigid rotor with B3LYP-D4's unscaled harmonic vibrations, from differences of its forces, with Grimme's free-rotor entropy for modes under about 100 cm⁻¹. Small imaginary wavenumbers, which waters' nearly free turns often give, count as real. The terms include the spin's multiplicity and the symmetry number, which for a complex and its clusters is that of its donors on the nearest ideal polyhedron, halved if it's chiral and its ligand isn't. A linear complex has the whole molecule's, if that is larger. Other forms, conformers and orbital degeneracy aren't counted. Solutes are at 1 mol/L, and water is the pure liquid.", "energies": "Final energies are single points by PySCF, in the def2-TZVPD basis with density fitting, in SMD's continuum of water at 25 °C, with SMD18's radii for Br and I and at least 2 Å for each metal. Elements past Kr have def2's scalar-relativistic core potentials, and there is no other relativity, no spin–orbit coupling and no counterpoise correction. The second continuum is C-PCM, with 1.2 times the van der Waals radii (1.32 Å for H, and at least 2.4 Å for metals) and no surface tensions. The values in a vacuum are on the same structures. There most ions with two or more negative charges don't bind their last electrons, which only the basis holds in. CCSD(T) is a composite estimate of its basis limit in a vacuum, with ωB97M-V's solvation energy added: Hartree–Fock in quadruple zeta, MP2's correlation extrapolated from triple and quadruple zeta (both by PySCF), and Psi4's DLPNO-CCSD(T) less its local MP2 in triple zeta, with its normal cut-offs, but for a tight one on pairs and looser ones on triples. The bases are jun-cc-pV(n+d)Z for H, B to F and Al to Cl, cc-pwCVnZ for the d block, and aug-cc-pwCVnZ less its highest diffuse shell for the heavier p block, with core potentials from Cu on. The d block's outer cores and the heavier p block's d shells are correlated, and other cores are frozen. On 14 small reactions of ours, the local approximation was 0.014 eV (0.6% of their mean size) from canonical CCSD(T) on average, and at most 0.04 eV (3%), and bound every complex a little too weakly.", "water": "With outer waters, a water molecule's chemical potential is the step from (H₂O)₁₂ to (H₂O)₁₃, by the means of about 16 searches of each. Without them, it's that of one molecule in the continuum, at 55.34 mol/L.", "properties": "Charges, spins and Wiberg's bond orders are of ωB97M-V's orbitals in SMD, in intrinsic atomic orbitals that are built on the free atoms' Hartree–Fock orbitals. The frontier levels are that calculation's too, where the lowest empty one is often a diffuse state, and the dipole is about the centre of mass.", "tests": "Of 464 species that were searched again with twice the starts, 13 came out over 14 kJ/mol lower with outer waters, which is 2.5 powers of ten in a constant, and 13 as much higher. The largest fall was 25 kJ/mol. Of 925 searches of outer waters on ions that had several, 1 ended over 25 kJ/mol above their middle one, or the lower of two. Such a stray is left out, but wouldn't be noticed in a complex with a ligand, which nearly always has only one. In 189 reactions with no outer waters, ωB97M-V/def2-QZVPPD was 2.9 kJ/mol from the main method on average (4.2% of their free energies' mean size). In 189 reactions with no outer waters, ωB97M-V by Psi4 was 0.9 kJ/mol from the main method on average (1.3% of their free energies' mean size).", "runs": "The runs below include those on rival forms, whose warnings needn't apply to the forms that are used."}, "results": [{"model": "with 12 outer waters", "equation": "[Pt(H₂O)₄]²⁺ + C₃H₃N₂⁻ ⇌ [Pt(C₃H₄N₂)(OH)(H₂O)₂]⁺ + H₂O", "known_error": "Against 553 binding constants that were measured, or follow from measured constants, ωB97M-V's values with 12 outer waters were 2.5 powers of ten off on average (50% of their mean size), with a mean error of +1.8. The other methods' average misses were: PBE0-D3(BJ) 3.3, r²SCAN-D4 2.9, CCSD(T) 2.5 (on 131). Between like-charged cases that differ only in the ion or the ligand, the 2741 changes were off by 67% of their measured mean size, and 92% of the 1754 of a power of ten or more had the right sign. Within one oxidation state, the 2708 changes were off by 67% of their measured mean size, and 92% of the 1736 of a power of ten or more had the right sign. The check of ωB97M-V, whose marks were 2 powers of ten, 50% and 85%, was missed. For the 270 with a ligand that we class, like this one, as binding by one donor, the mean error was +0.3, with a standard deviation of 1.9. For the 137 with this case's charges, the mean error was +1.3, with a standard deviation of 2.0. For the 24 with this ligand, the mean error was +1.0, with a standard deviation of 1.2. Too few have this ion to give an error for those.", "scatter": "Independent searches of one solute's outer waters scatter by about 6 kJ/mol, which here is a standard deviation of about 1.3 in the value.", "log₁₀ K of binding": {"ωB97M-V": 26.0, "PBE0-D3(BJ)": 26.1, "r²SCAN-D4": 26.6, "CCSD(T)": 27.9}, "agreement": "The 4 methods agree in sign, and span 1.9, or 7% of ωB97M-V's value. They share the structures and the model of the water, whose errors aren't in that spread."}, {"model": "with no outer waters", "equation": "[Pt(H₂O)₄]²⁺ + C₃H₃N₂⁻ ⇌ [Pt(C₃H₄N₂)(OH)(H₂O)₂]⁺ + H₂O", "known_error": "Against 553 binding constants that were measured, or follow from measured constants, ωB97M-V's values with no outer waters were 9.3 powers of ten off on average (185% of their mean size), with a mean error of +9.3. The other methods' average misses were: PBE0-D3(BJ) 10.0, r²SCAN-D4 10.1, LC-ωPBE-D3(BJ) 10.4, CCSD(T) 9.1 (on 188). Between like-charged cases that differ only in the ion or the ligand, the 2741 changes were off by 121% of their measured mean size, and 93% of the 1754 of a power of ten or more had the right sign. Within one oxidation state, the 2708 changes were off by 120% of their measured mean size, and 93% of the 1736 of a power of ten or more had the right sign. The check of ωB97M-V, whose marks were 2 powers of ten, 50% and 85%, was missed. For the 270 with a ligand that we class, like this one, as binding by one donor, the mean error was +6.9, with a standard deviation of 5.1. For the 137 with this case's charges, the mean error was +7.7, with a standard deviation of 4.2. For the 24 with this ligand, the mean error was +1.2, with a standard deviation of 1.1. Too few have this ion to give an error for those.", "log₁₀ K of binding": {"ωB97M-V": 34.0, "PBE0-D3(BJ)": 36.5, "r²SCAN-D4": 37.1, "LC-ωPBE-D3(BJ)": 36.4, "CCSD(T)": 35.9}, "agreement": "The 5 methods agree in sign, and span 3.1, or 9% of ωB97M-V's value. They share the structures and the model of the water, whose errors aren't in that spread.", "in_another_continuum": {"ωB97M-V in C-PCM": 42.4}}], "free_energy's_parts_kJ_per_mol": {"ωB97M-V energy in a vacuum": -1139.9, "ωB97M-V SMD solvation": 937.9, "B3LYP-D4 nuclear motion, with spin and symmetry": 8.0, "total with no outer waters": -194.0, "ωB97M-V change to the model with outer waters": 45.5, "total with 12 outer waters": -148.5}, "species": [{"species": "[Pt(H₂O)₄]²⁺", "spin": "singlet", "spins_tried": ["singlet"], "coordination_number": 4, "shape": "square planar", "bonds_to_the_centre": [{"donor": "H₂O", "B3LYP-D4_lengths_Å": [2.039, 2.04, 2.04, 2.041], "ωB97M-V_bond_orders": [0.38, 0.38, 0.38, 0.38]}], "ωB97M-V_charges_e": {"Pt": 0.98, "H₂O, on average": 0.25}, "most_positive_proton": {"on": "O", "ωB97M-V_charge_e": 0.46, "B3LYP-D4_bond_length_Å": 0.976}, "ωB97M-V_levels_eV": {"highest filled": -10.311, "lowest empty": 0.051}, "ωB97M-V_dipole_D": 0.65, "ωB97M-V_SMD_solvation_energy_kJ_per_mol": -997.2, "CCSD_T1_diagnostic": 0.0139, "B3LYP-D4_zero_point_energy_kJ_per_mol": 272.6, "B3LYP-D4_symmetric_stretch_of_the_bonds_to_the_centre_cm⁻¹": 499, "symmetry_number": 8, "searched": {"relaxations by the learned potential": 264, "constitutions ranked by DFT": 3, "forms that DFT began to relax": 5}, "its_clusters_with_outer_waters": [{"hydrogen_bonds_given_to_the_outer_waters": 8, "hydrogen_bonds_taken_from_them": 1, "ωB97M-V_charge_on_them_e": 0.76, "B3LYP-D4_bonds_to_the_centre_Å": {"H₂O": [2.037, 2.038, 2.044, 2.045]}, "ωB97M-V_chemical_potential_less_that_with_no_outer_waters_kJ_per_mol": -75.3}, {"hydrogen_bonds_given_to_the_outer_waters": 8, "hydrogen_bonds_taken_from_them": 2, "ωB97M-V_charge_on_them_e": 0.74, "B3LYP-D4_bonds_to_the_centre_Å": {"H₂O": [2.038, 2.041, 2.043, 2.046]}, "ωB97M-V_chemical_potential_less_that_with_no_outer_waters_kJ_per_mol": -69.6}, {"hydrogen_bonds_given_to_the_outer_waters": 8, "hydrogen_bonds_taken_from_them": 2, "ωB97M-V_charge_on_them_e": 0.74, "B3LYP-D4_bonds_to_the_centre_Å": {"H₂O": [2.037, 2.042, 2.043, 2.05]}, "ωB97M-V_chemical_potential_less_that_with_no_outer_waters_kJ_per_mol": -62.2}]}, {"species": "C₃H₃N₂⁻", "spin": "singlet", "ωB97M-V_most_negative_donor's_charge_e": -0.58, "ωB97M-V_levels_eV": {"highest filled": -7.769, "lowest empty": 1.489}, "ωB97M-V_dipole_D": 1.73, "ωB97M-V_SMD_solvation_energy_kJ_per_mol": -265.9, "CCSD_T1_diagnostic": 0.0125, "B3LYP-D4_zero_point_energy_kJ_per_mol": 152.1, "symmetry_number": 2, "searched": {"relaxations by the learned potential": 132, "constitutions ranked by DFT": 1, "forms that DFT began to relax": 1}, "its_clusters_with_outer_waters": [{"hydrogen_bonds_given_to_the_outer_waters": 0, "hydrogen_bonds_taken_from_them": 4, "ωB97M-V_charge_on_them_e": -0.36, "ωB97M-V_chemical_potential_less_that_with_no_outer_waters_kJ_per_mol": 6.2}, {"hydrogen_bonds_given_to_the_outer_waters": 0, "hydrogen_bonds_taken_from_them": 4, "ωB97M-V_charge_on_them_e": -0.37, "ωB97M-V_chemical_potential_less_that_with_no_outer_waters_kJ_per_mol": -1.5}, {"hydrogen_bonds_given_to_the_outer_waters": 0, "hydrogen_bonds_taken_from_them": 4, "ωB97M-V_charge_on_them_e": -0.36, "ωB97M-V_chemical_potential_less_that_with_no_outer_waters_kJ_per_mol": -8.1}]}, {"species": "[Pt(C₃H₄N₂)(OH)(H₂O)₂]⁺", "spin": "singlet", "spins_tried": ["singlet"], "coordination_number": 4, "shape": "square planar", "opposite_each_other": ["H₂O and OH", "H₂O and ring N of C₃H₄N₂"], "bonds_to_the_centre": [{"donor": "ring N of C₃H₄N₂", "B3LYP-D4_lengths_Å": [1.988], "ωB97M-V_bond_orders": [0.51]}, {"donor": "OH", "B3LYP-D4_lengths_Å": [1.978], "ωB97M-V_bond_orders": [0.56]}, {"donor": "H₂O", "B3LYP-D4_lengths_Å": [2.096, 2.112], "ωB97M-V_bond_orders": [0.28, 0.27]}], "ωB97M-V_charges_e": {"Pt": 0.85, "C₃H₄N₂": 0.33, "OH": -0.57, "H₂O, on average": 0.19}, "the_ligands'_movable_protons_are_on": {"ring N": 1}, "most_positive_proton": {"on": "O", "ωB97M-V_charge_e": 0.449, "B3LYP-D4_bond_length_Å": 0.974}, "ωB97M-V_levels_eV": {"highest filled": -9.23, "lowest empty": 0.548}, "ωB97M-V_dipole_D": 6.92, "ωB97M-V_SMD_solvation_energy_kJ_per_mol": -294.4, "CCSD_T1_diagnostic": 0.0159, "B3LYP-D4_zero_point_energy_kJ_per_mol": 362.2, "symmetry_number": 1, "searched": {"relaxations by the learned potential": 528, "constitutions ranked by DFT": 16, "forms that DFT began to relax": 7}, "B3LYP-D4_harmonic_wavenumbers_cm⁻¹": "22 55 83 105 110 151 164 184 208 244 277 290 412 421 578 607 615 618 655 683 752 756 766 849 888 928 956 977 1080 1098 1142 1215 1283 1375 1465 1546 1584 1589 1597 3284 3297 3302 3594 3701 3718 3771 3778 3786", "B3LYP-D4_atoms_Å": "Pt 0.000 0.000 0.000; C 2.506 0.243 3.320; C 1.350 -0.152 2.699; N 1.397 0.286 1.385; C 2.553 0.929 1.213; N 3.239 0.915 2.369; H 2.863 0.102 4.337; H 0.504 -0.709 3.089; H 2.897 1.396 0.295; O 1.336 -0.515 -1.364; O -1.487 0.548 1.396; O -1.473 -0.345 -1.451; H 4.154 1.341 2.509; H 2.031 -1.034 -0.932; H -1.538 1.512 1.524; H -2.381 0.274 1.123; H -1.082 -0.762 -2.241; H -1.891 0.476 -1.768", "its_clusters_with_outer_waters": [{"hydrogen_bonds_given_to_the_outer_waters": 6, "hydrogen_bonds_taken_from_them": 3, "ωB97M-V_charge_on_them_e": 0.27, "B3LYP-D4_bonds_to_the_centre_Å": {"ring N of C₃H₄N₂": [1.992], "OH": [2.006], "H₂O": [2.083, 2.094]}, "ωB97M-V_chemical_potential_less_that_with_no_outer_waters_kJ_per_mol": -33.7}], "the_first_cluster's_B3LYP-D4_atoms_Å": "Pt 0.000 0.000 0.000; C 2.603 0.752 3.172; C 1.408 0.308 2.665; N 1.417 0.523 1.298; C 2.586 1.085 0.990; N 3.320 1.236 2.103; H 2.994 0.761 4.186; H 0.558 -0.143 3.169; H 2.914 1.370 -0.005; O 1.372 -0.832 -1.204; O -1.434 0.948 1.177; O -1.508 -0.536 -1.351; H 4.298 1.582 2.100; H 2.127 -1.205 -0.698; H -1.568 1.846 0.751; H -2.293 0.452 1.095; H -1.126 -1.036 -2.121; H -1.936 0.297 -1.731; O 4.665 1.703 -2.404; H 3.686 1.586 -2.537; H 5.062 1.540 -3.273; O -2.656 5.559 0.630; H -2.608 6.255 -0.045; H -2.216 5.943 1.405; O 0.010 -1.666 -3.242; H 0.023 -2.609 -3.464; H 0.680 -1.522 -2.505; O 1.986 1.390 -2.560; H 1.535 1.223 -3.419; H 1.810 0.556 -2.036; O 6.032 1.781 1.645; H 6.275 2.652 1.294; H 5.976 1.190 0.854; O -3.500 -0.700 0.690; H -3.050 -0.931 -0.146; H -4.349 -0.316 0.422; O 3.649 -1.848 0.124; H 4.343 -1.172 -0.061; H 3.493 -1.785 1.078; O 0.520 0.573 -4.785; H 0.325 -0.298 -4.366; H 1.035 0.362 -5.578; O 5.595 0.059 -0.466; H 5.265 0.631 -1.211; H 6.387 -0.379 -0.811; O 1.011 3.509 -1.109; H 1.612 3.565 -0.351; H 1.339 2.733 -1.632; O -1.548 3.187 -0.214; H -0.616 3.343 -0.517; H -1.908 4.055 0.086; O -2.582 1.688 -2.224; H -2.297 2.318 -1.513; H -3.550 1.666 -2.177"}], "run_times": ["a search by a learned potential (OrbMol-v2, with a cheap continuum), with single points by B3LYP-D4 in C-PCM water in PySCF, 4 runs (3 to 21 atoms): 18 to 252 s each on 8 vCPUs (AMD EPYC, Intel Xeon).", "relaxation of the likeliest forms by B3LYP-D4 in C-PCM water, in PySCF, 3 runs (3 to 13 atoms): 17 to 214 s each on 4 vCPUs (AMD EPYC).", "a search by a learned potential (OrbMol-v2, with a cheap continuum), with single points and forces by B3LYP-D4 in C-PCM water in PySCF, 3 runs (13 to 21 atoms): 95 to 383 s each on 8 vCPUs (AMD EPYC, Intel Xeon).", "vibrations by B3LYP-D4 in C-PCM water, in PySCF, 4 runs (3 to 13 atoms): 5 to 333 s each on 4 vCPUs (AMD EPYC, Intel Xeon).", "def2-TZVPD single points in PySCF, in four functionals in SMD water, and in ωB97M-V also in C-PCM and a vacuum, 8 runs (3 to 18 atoms): 11 to 387 s each on 4 vCPUs (AMD EPYC).", "relaxation of the likeliest forms by B3LYP-D4 in C-PCM water, in PySCF, 2 runs (13 to 18 atoms): 69 to 1,009 s each on 8 vCPUs (AMD EPYC).", "a search of outer waters by a learned potential (OrbMol-v2, with a cheap continuum), 7 runs (44 to 54 atoms): 425 to 1,149 s each on 32 vCPUs (AMD EPYC, Intel Xeon).", "relaxation with outer waters by B3LYP-D4 in C-PCM water, in PySCF, 7 runs (44 to 54 atoms): 346 to 1,220 s each on 16 vCPUs (AMD EPYC, Intel Xeon).", "vibrations with outer waters by B3LYP-D4 in C-PCM water, in PySCF, 11 runs (44 to 54 atoms): 1,120 to 1,835 s each on 32 vCPUs (AMD EPYC, Intel Xeon).", "def2-TZVPD single points in PySCF, in three functionals in SMD water, 7 runs (44 to 54 atoms): 520 to 1,364 s each on 16 vCPUs (AMD EPYC, Intel Xeon).", "vibrations by B3LYP-D4 in C-PCM water, in PySCF (18 atoms): 282 s on 16 vCPUs (Intel Xeon)."]}